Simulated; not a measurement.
{"formula": "SbP2O7", "space_group": "P2_1/c", "property": "spin–orbit splittings at the band edges", "method": {"name": "r²SCAN with spin–orbit coupling", "program": "dft", "known_error": "In our tests on 11 semiconductors with no atom heavier than tellurium, r²SCAN's split-off energies were typically 5% under the measured ones (in Carrier and Wei, arXiv:cond-mat/0403409), while its gaps are usually too narrow, and its spin splittings have had only one test against measurement (Sakano et al., arXiv:1205.3005)."}, "notes": ["The bands, and so the gap, were made self-consistent with spin–orbit coupling, with no atom moved.", "The crystal has an inversion, which with time reversal keeps every level twofold, so no band's spins are split.", "Coordinates of k are in the reciprocal axes of the conventional cell.", "The remaining notes are on the crystal's structure and ground state.", "The gap in r²SCAN is typically 20 to 30% too narrow, by our tests."], "caution": "The crystal's structure or ground state is in some doubt; see the notes after the results.", "structure": {"cell": {"a": 8.114, "b": 15.854, "c": 8.277, "beta": 90.04}, "sites": [["Sb", "4e", 0.1302, 0.1288, 0.4875], ["Sb", "4e", 0.3481, 0.6322, 0.5379], ["P", "4e", 0.0428, 0.1702, 0.8859], ["P", "4e", 0.2471, 0.5898, 0.1524], ["P", "4e", 0.2826, 0.0732, 0.0675], ["P", "4e", 0.4649, 0.6704, 0.9145], ["O", "4e", 0.0168, 0.1609, 0.7063], ["O", "4e", 0.1224, 0.6726, 0.522], ["O", "4e", 0.1275, 0.6601, 0.1179], ["O", "4e", 0.1277, 0.0864, 0.9509], ["O", "4e", 0.1505, 0.2428, 0.939], ["O", "4e", 0.1795, 0.5032, 0.1421], ["O", "4e", 0.2662, 0.5215, 0.6111], ["O", "4e", 0.2801, 0.1289, 0.21], ["O", "4e", 0.3465, 0.6051, 0.3114], ["O", "4e", 0.3566, 0.1553, 0.6193], ["O", "4e", 0.3547, 0.6671, 0.7637], ["O", "4e", 0.4003, 0.5972, 0.0263], ["O", "4e", 0.4295, 0.085, 0.9494], ["O", "4e", 0.4366, 0.7454, 0.4996]], "relaxed_in": "r²SCAN", "starting_structure": "a measured one from the Crystallography Open Database"}, "values": {"r²SCAN_gap_without_the_coupling_eV": 3.31, "r²SCAN_gap_with_the_coupling_eV": 3.31, "valence_top_at": "zone-boundary point k = (0.5, 0.5, −0.5)", "conduction_bottom_at": "Γ", "valence_spin_splitting_meV": 0, "valence_spin_splitting_coefficient_α_eV_Å": 0, "conduction_spin_splitting_meV": 0, "conduction_spin_splitting_coefficient_α_eV_Å": 0}, "ground_state": {"method": "r²SCAN", "program": "dft", "energy_above_hull_meV_per_atom": 0, "magnetic_order": "none"}, "notes_on_the_results": {"notes": ["Without the coupling, neither edge is a threefold level that lies clear of the other bands, so no split-off energy is given.", "The remaining notes are on the crystal's structure and ground state.", "The crystal's relaxation moved far from the starting structure."]}, "run_times": {"this_property": ["r²SCAN+SOC single point with band energies (80 atoms, 8 k-points, with a search for the band edges over many further k-points): 83 s on 16 vCPUs (AMD EPYC)."]}}